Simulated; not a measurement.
{"formula": "TlHg2UF6", "space_group": "Fm-3m", "property": "relaxed structure and formation energy", "method": {"name": "r²SCAN+U (U = 1 eV on uranium)", "program": "dft", "known_error": "On oxides and halides of Ce and uranium in our tests, it missed measured formation enthalpies by 0.04 eV per atom on average."}, "notes": ["A learned potential took the relaxation's first steps, and DFT finished it. No distortion of lower symmetry was looked for, except any that an order of spins or orbitals brings, so the crystal may be unstable against one.", "The values with spin–orbit coupling rest on a further run, with no atom moved and the spins started along c. All the others leave it out.", "The hull is built from a list of measured and predicted phases of these elements, in the same method. Most of those were relaxed by a learned potential and then loosely by DFT, which in a few left the potential's cell as it was.", "The energies of the metals with a U, and of O₂, F₂ and Cl₂, each have a shift that is fitted to measured formation enthalpies.", "In our tests on fluorides of Cr and Co, the method favoured the metal's higher valence by about 0.2 eV per metal atom, which bears on the energy above the hull.", "Our list of phases has no other structure of this formula, so none was compared.", "The moments on uranium are the spins alone, without the orbital moment, which opposes the spin and is usually as large or larger. The real moments on uranium, and their order, may be quite different, or they may vanish.", "Uranium has no stable isotope, so this crystal is radioactive.", "The formation energy isn't corrected for spin–orbit coupling.", "In our tests on UO₂, CeO₂ and CeF₃, the gap in r²SCAN+U was about 1 to 3 eV too narrow (against the measured gaps in Chen and Kaltsoyannis, J. Phys. Chem. C 126, 11426, 2022; Lukens et al., Chemical Science, 2023; and Itoh et al., Journal of Luminescence, 2009).", "With spin–orbit coupling a gap in r²SCAN+U is usually too narrow, so it needn't be nearer the real one than the gap without.", "r²SCAN+U can choose the wrong magnetic order, or give one to a crystal that really has none."], "caution": "Some of these results are doubtful; see the notes after them.", "structure": {"cell": {"a": 9.83}, "sites": [["Tl", "4a", 0, 0, 0], ["Hg", "8c", 0.25, 0.25, 0.25], ["U", "4b", 0.5, 0.5, 0.5], ["F", "24e", 0.288, 0, 0]], "relaxed_in": "r²SCAN+U (U = 1 eV on uranium)", "before_relaxation": {"source": "a calculated one from the Alexandria database", "space_group": "Fm-3m", "cell": {"a": 10.087}, "sites": [["Tl", "4a", 0, 0, 0], ["Hg", "8c", 0.25, 0.25, 0.25], ["U", "4b", 0.5, 0.5, 0.5], ["F", "24e", 0.2923, 0, 0]]}}, "values": {"formation_energy_eV_per_atom": -2.621, "energy_above_hull_meV_per_atom": 86, "band_gap_eV": 2.28, "gap_is_direct": false, "least_direct_gap_eV": 2.31, "density_g_per_cm3": 6.7, "volume_Å3_per_atom": 23.74, "magnetic_order": "ferromagnetic", "kind_of_order_is_decided_in_this_method": false, "net_moment_μB_per_formula_unit": 1.0, "band_gap_with_spin_orbit_eV": 2.03, "dimensions_of_bonding": 3, "is_polar": false, "nearest_neighbours_Å": {"U–F": 2.08, "Tl–F": 2.83, "Hg–F": 3.5}, "neighbours": {"Tl": "6 F at 2.83 Å [TlF₆ octahedron]", "Hg": "12 F at 3.50 Å [distorted HgF₁₂ cuboctahedron]", "U": "6 F at 2.08 Å [UF₆ octahedron]", "F": "1 U at 2.08 Å, 1 Tl at 2.83 Å and 4 Hg at 3.50 Å"}, "lowest_mixture_of_other_formulas": [{"formula": "TlUF5", "space_group": "P2_1/c", "share_of_atoms": 0.7, "formation_energy_eV_per_atom": -3.477}, {"formula": "HgF", "space_group": "I4/mmm", "share_of_atoms": 0.2, "formation_energy_eV_per_atom": -1.368, "structure_is_from": "the Materials Project"}, {"formula": "Hg", "share_of_atoms": 0.1}], "energy_above_that_mixture_meV_per_atom": 86}, "notes_on_the_results": {"notes": ["Another state ties with parallel spins, which are shown by convention.", "The lowest orders that were compared lie within 1 meV per magnetic atom of each other, so in this method the crystal would order only below about 10 K, if at all, unless other pairs of spins couple more strongly.", "Through its 6 F, Tl shares faces with 8 Hg, and corners with 6 U. Through its 12 F, Hg shares faces with 4 Tl, 6 Hg and 4 U, and corners with 12 Hg. Through its 6 F, U shares faces with 8 Hg, and corners with 6 Tl.", "The formation energy is relative to hcp Tl, solid Hg, uranium's fitted energy and F₂'s fitted energy.", "The magnetic order is undecided, since the lowest states are too close to rank with confidence.", "The gap depends on the order: in r²SCAN+U and on the same k-points, another state, with opposed spins and no net moment, has a gap that is 0.06 eV wider.", "Occupations of the f shells' natural orbitals, out of 1 for each spin, with U = 1 eV on uranium: U, majority 0.99, 0.20 × 3, 0.07 × 3 and minority 0.16 × 3, 0.07 × 3, 0.00. These 5f orbitals are found without spin–orbit coupling, which would mix them, so the real states are combinations of them.", "The electrons with a U may settle in several states, and this is the lowest that a search found in this cell.", "The band gap is indirect, from Γ to X. Both edges of the gap belong to the majority spin. The least direct gap within one spin lies at Γ."]}, "run_times": {"relaxation_and_ground_state": ["The learned potential PET-OMat, first guess at the structure, which DFT may not use (10 atoms): 14 s on 4 vCPUs (AMD EPYC).", "r²SCAN+U single point, 8 runs: from 14 s (10 atoms, 4×4×4 k-mesh, light settings) to 62 s (20 atoms, 32 k-points, spin-polarised, light settings) on 4 vCPUs (Intel Xeon), summing to 3.6 min.", "r²SCAN+U search for the lowest filling of the orbitals, 2 runs (10 atoms, spin-polarised, light settings): 14 s (16 k-points) and 59 s (2×2×2 k-mesh) on 4 vCPUs (Intel Xeon).", "r²SCAN+U relaxation (10 atoms, 4×4×4 k-mesh, spin-polarised, 7 steps): 1.7 min on 4 vCPUs (Intel Xeon).", "r²SCAN+U relaxation, 2 runs (spin-polarised, 2 steps): 17 s (10 atoms, 6×6×6 k-mesh) and 58 s (20 atoms, 108 k-points) on 16 vCPUs (Intel Xeon).", "r²SCAN+U single point with band energies, 3 runs (10 atoms, spin-polarised): from 25 s (3×3×3 k-mesh, bands at 11 k-points) to 64 s (6×6×6 k-mesh, bands at 21 k-points) on 4 vCPUs (Intel Xeon), summing to 2.3 min.", "r²SCAN+U+SOC single point with band energies (10 atoms, 3×3×3 k-mesh, bands at 11 k-points): 2.7 min on 4 vCPUs (Intel Xeon).", "r²SCAN+U+SOC single point with band energies (10 atoms, 3×3×3 k-mesh, with a search for the band edges over many further k-points): 88 s on 16 vCPUs (Intel Xeon).", "Together these used 90 vCPU-minutes."]}}